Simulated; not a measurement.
{"what": "Modifying a surface, as before an etch: added Cl, on bare Si₀.₅Ge₀.₅(100), with buckled dimers (p(2×2))", "coverage": "4 Cl atoms in the cell, which is 3.3 per nm², or 1/2 for each (1×1) cell of the unreconstructed face", "series": "The coverage changes, through 2, 4, 6, 8, 10, 12 and 16 in the cell.", "method": "Plane-wave PAW DFT in our DFT code, with a smooth cutoff centred on 570 eV, a Γ-centred 3×3 mesh, a dipole correction, and Gaussian smearing of 0.02 eV, extrapolated to zero. Slabs and gases were relaxed in r²SCAN+rVV10. RPBE, rev-vdW-DF2 and HSE06 are single points on the r²SCAN+rVV10 structures and lattice, and of those only rev-vdW-DF2 has dispersion. The cell keeps the untreated lattice, so a modified layer can be strained. Energies have no zero-point, thermal or spin–orbit terms, and none is a barrier. Each slab's energy had a search for lower electronic states, spin-polarised ones included (a lighter one in HSE06). Each gas is the lowest of a few shapes, in each functional's own lowest spin, which needn't be the measured ground state.", "starting_surface": "Ge₂₈H₁₆Si₂₈, over 122.5 Å². The slab was cut from the bulk crystal, with 7 atomic layers and an H-capped back. The lowest 2 layers and their H are held. The alloy is one random arrangement, with each layer half Ge and every dimer Si–Ge, whereas Ge gathers at a real face.", "search": "Basin hopping with short anneals, on the learned potentials PET-MAD-XS and PET-MAD-S (1.6), which have no spin, tried 3,741 structures, with the added atoms on the surface, in its bonds and beneath it. The surface's own atoms could move, but none was added or lost. A structure didn't count if a molecule had come off, if two like added atoms had bonded, if one lay among the held atoms, or if it stood over 6 Å above the starting top. Nor did a plain overlayer beneath which Si and Ge had changed places, though in r²SCAN+rVV10 two such exchanges together lowered the bare face's mean reaction energies with H, F, Cl and Br by 1 to 14% (0.06 to 0.77 eV a cell). DFT calculated 16 of them and relaxed 7, with PET-MAD-S choosing the optimiser's steps. The lowest in this cell needn't be the real surface's form, nor one that it can reach.", "known_errors": "This kind's check against measurements passed for structures, and missed for energies and levels. In r²SCAN+rVV10, 25 bond lengths of adatoms on metals, Si and Ge were off by a mean 1.3% (0.03 Å), and the commonest site was right in all 30 layers, though for I on Ni(100) the lowest structure was a rebuilt one, and not the measured overlayer. It overbound H, O, Cl and I on metals by a mean 12% of the bond to the free atom (0.41 eV in 14 cases, against a mark of 8%), and by 28% in the four with a halogen. On those 14, rev-vdW-DF2 erred by 12% and RPBE by 5%. They take the lowest calculated coverage, which can be below the measured one. In r²SCAN+rVV10, eight changes of a work function, ionisation energy or electron affinity were off by a mean 38% (0.51 eV, against a mark of 25%), and 11 of 12 measured signs were right. The largest error was 87% (2.6 eV), for O on diamond, where the search found a rebuilt layer that the real surface needn't have. No binding energy was checked on a semiconductor. Against nine measured enthalpies of reactions among main-group gases, the bare electronic energies were off by a mean 2% (0.16 eV) in r²SCAN+rVV10, 8% in RPBE, 5% in rev-vdW-DF2 and 2% in HSE06. Against four of tungsten's fluorides, which also lack spin–orbit coupling, r²SCAN+rVV10 overbound by a mean 7% (0.9 eV). Removal energies haven't been checked against measurements, and aren't etch rates. They can jump by several eV between coverages, with how well the hole heals. Of about 1,600 whose remaining atoms another calculation also reached, a fifth were over 10% lower with the rest in its lowest known form. RPBE's removal energies can be far below the others'. In one test each on Si, TiN and HfO₂, relaxing the slabs in RPBE at its own volume raised them by 1, 5 and 19% (up to 0.65 eV), which closed under a fifth of that difference. A second search, twice as hard and from another seed, ended over 0.05 eV a cell above or below the first in 3 of 78 plain overlayers, and in 33 of 76 rebuilt layers. Those 33 differed by a median 3% of the mean reaction energy (0.04 eV), and four by over 10%. On the same structures and one k-point, VASP differed from our DFT code by a mean 0.7% in both 173 reaction energies (0.01 eV) and 100 removal energies (0.03 eV).", "lowest_structure_in_r²SCAN+rVV10": "The added atoms lie on the surface, and break none of its back bonds.", "reaction_energies_eV (negative is downhill)": [{"reaction": "1/2 Cl₂(g) → Cl(surface)", "mean_from_the_starting_surface": {"r²SCAN+rVV10": -2.62, "RPBE": -2.16, "rev-vdW-DF2": -2.38, "HSE06": -2.44}, "methods_on_its_sign": "they agree", "mean_from_2_to_4_in_the_cell": {"r²SCAN+rVV10": -2.67, "RPBE": -2.22, "rev-vdW-DF2": -2.44, "HSE06": -2.5}}, {"reaction": "Cl(g) → Cl(surface)", "mean_from_the_starting_surface": {"r²SCAN+rVV10": -3.93, "RPBE": -3.46, "rev-vdW-DF2": -3.8, "HSE06": -3.75}, "methods_on_its_sign": "they agree"}, {"reaction": "HCl(g) → Cl(surface) + 1/2 H₂(g)", "mean_from_the_starting_surface": {"r²SCAN+rVV10": -1.66, "RPBE": -1.26, "rev-vdW-DF2": -1.52, "HSE06": -1.46}, "methods_on_its_sign": "they agree"}], "taking_off_an_atom": {"about": "The energy to take one atom of the surface into the gas, alone or with ligands from within 5 Å. PET-MAD-S ranked up to 12 unlike atoms that have enough within that reach, mostly with only their own and the nearest others, and DFT relaxed what the easiest of those left behind. That had no further search, so each value is an upper bound on its reaction's energy in this cell. A lone atom was taken from a modified site. Bonds and moves are net changes, since a like atom can drop into the hole. Only these products were tried.", "from_this_surface": [{"leaves_as": "SiCl(g)", "its_unpaired_electrons_in_r²SCAN+rVV10": 1, "energy_eV": {"r²SCAN+rVV10": 4.84, "RPBE": 3.88, "rev-vdW-DF2": 4.45, "HSE06": 4.56}, "methods_on_the_sign": "they agree", "bonds_cut": {"Ge–Si": 2, "Si–Si": 1}, "its_ligands": "It had 1 of its 1 ligand already.", "atoms_tried": 8, "largest_move_of_the_rest_Å": 0.49}, {"leaves_as": "GeCl₄(g)", "its_unpaired_electrons_in_r²SCAN+rVV10": 0, "energy_eV": {"r²SCAN+rVV10": 6.75, "RPBE": 5.22, "rev-vdW-DF2": 6.18, "HSE06": 6.28}, "methods_on_the_sign": "they agree", "bonds_cut": {"Ge–Ge": 1, "Ge–Si": 2, "Si–Cl": 4}, "net_bonds_gained_by_the_rest": {"Ge–Si": 2}, "its_ligands": "It had none of its 4 ligands, and took 4 from other atoms.", "atoms_tried": 2, "largest_move_of_the_rest_Å": 0.98, "with_the_rest_in_its_lowest_known_form": {"about": "Another calculation reached a lower structure of the remaining atoms, by taking GeO off the surface with added O (1 in the cell). Getting there from this one may take several hops, which weren't calculated.", "energy_eV": {"r²SCAN+rVV10": 6.42, "RPBE": 4.72, "rev-vdW-DF2": 5.74, "HSE06": 5.9}}}], "from_the_starting_surface": [{"leaves_as": "Si(g)", "its_unpaired_electrons_in_r²SCAN+rVV10": 2, "energy_eV": {"r²SCAN+rVV10": 5.72, "RPBE": 4.77, "rev-vdW-DF2": 5.21, "HSE06": 5.53}, "methods_on_the_sign": "they agree", "bonds_cut": {"Ge–Si": 3}, "atoms_tried": 8, "largest_move_of_the_rest_Å": 0.72}, {"leaves_as": "Ge(g)", "its_unpaired_electrons_in_r²SCAN+rVV10": 2, "energy_eV": {"r²SCAN+rVV10": 5.24, "RPBE": 4.19, "rev-vdW-DF2": 4.74, "HSE06": 4.98}, "methods_on_the_sign": "they agree", "bonds_cut": {"Ge–Ge": 3, "Ge–Si": 1}, "net_bonds_gained_by_the_rest": {"Ge–Si": 1}, "atoms_tried": 8, "largest_move_of_the_rest_Å": 2.6}]}, "the_modified_layer": {"about": "All in r²SCAN+rVV10, as means over each group. For the surface's own atoms, two numbers are the values before and after the modification. Bonds are judged by distance. A back bond joins two of the starting surface's atoms, other than H and terminal groups, and counts as broken once it's 25% longer or another atom has gone into it. ICOHP (more negative for a stronger covalent bond, and not a bond energy) and the bond order ICOBI come from our DFT code's own, still provisional projection, and compare only between bonds of the same elements. Bader's charges are left out where their basins are in doubt. Löwdin's depend on the projection, and show only trends.", "added_atoms": [{"atoms": "4 Cl, bonded to 1 Si", "height_over_those_Å": 1.91, "Bader_charge_e": -0.78, "Löwdin_charge_e": -0.22, "Cl–Si": {"length_Å": 2.078, "ICOHP_eV": -6.94, "ICOBI": 0.88}}], "lowest_and_highest_added_atom_over_the_starting_top_Å": [1.4, 1.49], "mean_distance_to_the_nearest_like_added_atom_Å": {"Cl": 5.33}, "the_surface's_atoms": [{"atoms": "4 Si, bonded to 1 Cl of the added atoms", "rise_Å": 0.43, "Bader_charge_e": [0.03, 0.82], "change_of_Löwdin_charge_e": 0.16, "back_bonds_an_atom": {"before": 3.0, "kept": 3.0}, "kept_back_bonds": {"to": "Ge, Si", "length_Å": [2.382, 2.423], "ICOHP_eV": [-5.56, -5.08], "ICOBI": [0.984, 0.855]}}], "broken_back_bonds_in_the_cell": 0}, "levels_eV": {"about": "The edges are the highest filled and lowest empty levels on the mesh, from the vacuum over the top face. The whole slab's are often states of its untreated back, so the upper half's take only levels with a third or more of their weight above about the starting slab's middle, and can jump by 1 eV or more as a level crosses that share. They are a thin slab's, which may be surface states, and aren't the bulk's ionisation energy or electron affinity.", "edges": {"r²SCAN+rVV10": {"before": {"whole_slab": [-5.28, -4.82], "upper_half": [-5.28, -4.82]}, "after": {"whole_slab": [-5.83, -5.28], "upper_half": [-5.83, -5.28]}}, "HSE06": {"before": {"whole_slab": [-5.42, -4.61], "upper_half": [-5.42, -4.61]}, "after": {"whole_slab": [-6.02, -5.12], "upper_half": [-6.02, -5.12]}}}, "rise_of_the_vacuum_level_over_the_held_atoms'_potential": {"r²SCAN+rVV10": 0.6, "RPBE": 0.64, "rev-vdW-DF2": 0.64, "HSE06": 0.67}}, "other_structures": {"others_that_r²SCAN+rVV10_relaxed_to_within_0.01_to_0.2_eV_a_cell": 0, "some_with_other_sites_or_bonds (which needn't be the next lowest)": [{"r²SCAN+rVV10_energy_above_this_one_eV_a_cell": 0.41, "added_atoms": "2 Cl bonded to 1 Ge; 2 Cl bonded to 1 Si. Broken bonds of the surface's own: 0."}, {"r²SCAN+rVV10_energy_above_this_one_eV_a_cell": 0.81, "added_atoms": "3 Cl bonded to 1 Si; 1 Cl bonded to 1 Ge and 1 Si. Broken bonds of the surface's own: 1."}]}, "structure": {"about": "Relaxed in r²SCAN+rVV10, in Cartesian Å, and without its 48 deepest atoms.", "cell": [[11.067, 0.0, 0.0], [0.0, 11.067, 0.0], [0.0, 0.0, 29.0]], "added": ["Cl 5.68 5.54 13.03", "Cl 0.11 11.05 12.99", "Cl 11.01 5.42 12.98", "Cl 5.49 10.83 12.94"], "others": ["Ge 3.04 2.30 11.61", "Ge 8.59 7.93 11.57", "Si 10.31 6.16 11.17", "Si 4.77 0.55 11.15", "Si 5.93 5.16 11.01", "Si 0.37 10.67 10.97", "Ge 7.60 3.37 10.71", "Ge 2.09 8.92 10.68", "Ge 4.08 3.98 10.03", "Si 9.63 9.51 9.98", "Ge 6.73 1.28 9.93", "Ge 1.20 6.83 9.92", "Si 7.04 6.94 9.90", "Si 1.50 1.38 9.88", "Ge 9.66 4.25 9.82", "Si 4.11 9.79 9.79", "Si 5.55 8.29 8.63", "Ge 8.34 11.01 8.62", "Ge 2.73 5.44 8.60", "Si 0.05 2.75 8.57", "Ge 5.52 2.86 8.41", "Ge 11.04 8.41 8.40", "Si 8.23 5.59 8.38", "Si 2.72 0.04 8.37"]}, "run_times": ["r²SCAN+rVV10 relaxation of the starting surface in our DFT code, with other functionals' single points (72 atoms): 2,432 s on 16 vCPUs (Intel Xeon).", "r²SCAN+rVV10 relaxations of a gas in our DFT code, with other functionals' single points, 8 runs (1 to 5 atoms): 29 to 470 s each on 8 vCPUs (AMD EPYC).", "relaxations with the treatment undone, on the learned potential PET-MAD-S (1.6): 19 s on 16 vCPUs (Intel Xeon 6975P-C).", "r²SCAN+rVV10 relaxations of the surfaces that products leave behind, in our DFT code, with other functionals' single points, 2 runs (71 atoms): 6,464 to 15,414 s each on 16 vCPUs (AMD EPYC, Intel Xeon).", "HSE06 single points in our DFT code, from r²SCAN+rVV10's states (71 atoms): 4,249 s on 32 vCPUs (AMD EPYC 9755).", "basin hopping on the learned potentials PET-MAD-XS and PET-MAD-S (1.6), 2 runs (76 atoms): 750 to 888 s each on 16 vCPUs (AMD EPYC).", "r²SCAN+rVV10 relaxations of a coverage's candidates in our DFT code, with other functionals' single points (76 atoms): 4,100 s on 16 vCPUs (Intel Xeon).", "HSE06 single points in our DFT code, from r²SCAN+rVV10's states (76 atoms): 84 s on one H100.", "a look for atoms to remove, on the learned potential PET-MAD-S (1.6): 40 s on 16 vCPUs (AMD EPYC 9755)."]}